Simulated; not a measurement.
{"formula": "CdZnTeSe", "space_group": "I2_12_12_1", "property": "Seebeck coefficient against doping and temperature", "of": {"carriers": "electrons"}, "method": {"name": "Boltzmann equation at a constant relaxation time, on r²SCAN's bands with spin–orbit coupling and without rVV10", "program": "The DFT code and BoltzTraP2 26.3.1", "known_error": "In our tests on 18 doped crystals with gaps under 1 eV in r²SCAN, it missed 76 measured coefficients by 24 μV/K in the median, and nine in ten by under 100."}, "notes": ["BoltzTraP2 interpolated the bands from 150 k-points that symmetry leaves distinct, and misses further points near the edges by about 1 meV.", "Each mass is that of one parabolic band with as many electrons and the same conductivity or Seebeck coefficient.", "The values without an axis are for grains of all orientations side by side.", "While one sign of carrier conducts, the coefficient depends on how the relaxation time changes with energy, and not on its length. The second set of values has scattering in proportion to the density of states, which in doped crystals missed measurements by more, nearly always falling short, and sometimes had the wrong sign.", "The highest power factor is sought among the dopings of 10¹⁷ to 10²¹ per cm³ that give the coefficient the carriers' own sign, and leave the Fermi level within 0.5 eV of the gap.", "Doping only moves the Fermi level in the static crystal's bands, which is crude at 10²¹ per cm³. Phonon drag and polarons are left out, and whether the crystal can be so doped or so heated isn't calculated.", "The remaining notes are on the crystal's structure and ground state.", "Without spin–orbit coupling, a narrow gap in r²SCAN+rVV10 of a compound of Sb, Te, Hg or Tl can be too wide as well as too narrow.", "With spin–orbit coupling a gap in r²SCAN+rVV10 is usually too narrow, so it needn't be nearer the real one than the gap without."], "caution": "Some of these results are doubtful; see the notes after them.", "values": {"net_doping_per_cm3": [1e+18, 1e+19, 1e+20, 1e+21], "seebeck_coefficient_microvolt_per_K": {"300 K": [-212, -72, null, null], "600 K": [-303, -132, -44, null], "900 K": [-361, -180, -68, null]}, "seebeck_coefficient_with_scattering_by_density_of_states_microvolt_per_K": {"300 K": [-161, -36, null, null], "600 K": [-243, -79, -5, null], "900 K": [-295, -116, -11, null]}, "seebeck_coefficient_by_axis_microvolt_per_K": {"a": {"300 K": [-212, -72, null, null], "600 K": [-303, -132, -44, null], "900 K": [-361, -180, -68, null]}, "b": {"300 K": [-212, -72, null, null], "600 K": [-303, -132, -44, null], "900 K": [-361, -180, -68, null]}, "c": {"300 K": [-212, -72, null, null], "600 K": [-303, -132, -44, null], "900 K": [-362, -180, -67, null]}}, "conductivity_over_relaxation_time_1e18_per_ohm_m_s": {"300 K": [0.24, 2.1, null, null], "600 K": [0.22, 2.0, 13, null], "900 K": [0.2, 1.8, 12, null]}, "conductivity_over_relaxation_time_by_axis_1e18_per_ohm_m_s": {"a": {"300 K": [0.24, 2.0, null, null], "600 K": [0.21, 1.9, 12, null], "900 K": [0.19, 1.8, 12, null]}, "b": {"300 K": [0.24, 2.1, null, null], "600 K": [0.22, 1.9, 13, null], "900 K": [0.2, 1.8, 12, null]}, "c": {"300 K": [0.25, 2.2, null, null], "600 K": [0.23, 2.0, 13, null], "900 K": [0.2, 1.9, 13, null]}}, "undoped_seebeck_coefficient_microvolt_per_K": {"600 K": -589, "900 K": -391}, "undoped_seebeck_coefficient_with_scattering_by_density_of_states_microvolt_per_K": {"600 K": -843, "900 K": -563}, "undoped_seebeck_coefficient_by_axis_microvolt_per_K": {"a": {"600 K": -573, "900 K": -378}, "b": {"600 K": -569, "900 K": -378}, "c": {"600 K": -623, "900 K": -415}}, "undoped_conductivity_over_relaxation_time_1e18_per_ohm_m_s": {"600 K": 0.00018, "900 K": 0.0087}, "undoped_conductivity_over_relaxation_time_by_axis_1e18_per_ohm_m_s": {"a": {"600 K": 0.00017, "900 K": 0.0086}, "b": {"600 K": 0.00018, "900 K": 0.0087}, "c": {"600 K": 0.00018, "900 K": 0.0088}}, "undoped_carriers_of_each_sign_per_cm3": {"600 K": 670000000000000.0, "900 K": 3.7e+16}, "fermi_level_above_the_conduction_band_bottom_eV": {"300 K": [0.01, 0.14, null, null], "600 K": [-0.05, 0.12, 0.49, null], "900 K": [-0.13, 0.09, 0.47, null]}, "conductivity_mass_in_electron_masses": {"300 K": [0.12, 0.13, null, null], "600 K": [0.13, 0.14, 0.22, null], "900 K": [0.14, 0.15, 0.23, null]}, "seebeck_mass_in_electron_masses": {"300 K": [0.11, 0.11, null, null], "600 K": [0.11, 0.12, 0.16, null], "900 K": [0.12, 0.12, 0.17, null]}, "highest_power_factor_over_relaxation_time_1e10_W_per_m_K2_s": {"300 K": 1.3, "600 K": 3.4, "900 K": 6.3}, "doping_at_that_power_factor_per_cm3": {"300 K": 3e+18, "600 K": 1e+19, "900 K": 2e+19}, "seebeck_coefficient_at_that_power_factor_microvolt_per_K": {"300 K": -133, "600 K": -132, "900 K": -132}, "gap_of_these_bands_eV": 0.99}, "structure": {"cell": {"a": 6.113, "b": 6.133, "c": 11.994}, "sites": [["Cd", "4c", 0, 0.25, 0.1165], ["Zn", "4c", 0, 0.25, 0.6147], ["Te", "4a", 0.2758, 0, 0.25], ["Se", "4b", 0.25, 0.527, 0]], "relaxed_in": "r²SCAN+rVV10", "starting_structure": "a calculated one from the Open Quantum Materials Database"}, "ground_state": {"method": "r²SCAN+rVV10", "program": "dft", "energy_above_hull_meV_per_atom": 44, "magnetic_order": "none"}, "notes_on_the_results": {"notes": ["The bands have a gap of 0.99 eV, against a gap of 1.20 eV without spin–orbit coupling.", "Within 0.3 eV of their bottom, the conduction bands have minima at Γ (one valley).", "The undoped values hang on the gap, and the coefficient above all on the assumption that electrons and holes have the same relaxation time. At 600 and 900 K they hold only for a perfect crystal, since a real one's defects can outnumber so few carriers. At 600 K the coefficient can be tens of μV/K off, since the sums count no state over 18 kT from the Fermi level. At 300 K the gap is too wide for the sums to give them.", "A null Seebeck coefficient at one doping is where the Fermi level would lie over 0.5 eV beyond the gap, which wasn't calculated."]}, "run_times": {"this_property": ["r²SCAN single point, 2 runs (8 atoms): 9 s (48 k-points) and 22 s (200 k-points) on 4 vCPUs (AMD EPYC).", "r²SCAN single point with band energies, 2 runs (8 atoms, 48 k-points): 11 s (bands at 4 k-points) and 27 s (bands at 76 k-points) on 4 vCPUs (AMD EPYC).", "r²SCAN+SOC single point with band energies, 4 runs (8 atoms, 48 k-points): from 16 s (bands at 25 k-points) to 39 s (bands at 78 k-points) on 16 vCPUs (Intel Xeon), summing to 1.7 min.", "BoltzTraP2, band interpolation and Boltzmann transport (8 atoms, 8 bands, 150 irreducible k-points): 12 s on 4 vCPUs (AMD EPYC).", "BoltzTraP2, band interpolation and search for valleys (8 atoms, 8 bands, 150 irreducible k-points): 9 s on 4 vCPUs (AMD EPYC).", "Together these used 34 vCPU-minutes."]}}